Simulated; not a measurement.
{"formula": "V2Rh", "space_group": "C2/m", "property": "plasma frequency and Fermi velocity", "method": {"name": "r²SCAN", "program": "The DFT code and BoltzTraP2 26.3.1", "known_error": "In our tests on 28 metals, its plasma frequencies missed the measured ones by 13% in the median and were mostly too high, most of all in the magnets Fe and FeSn, at 1.7 and 2.6 times the measured."}, "notes": ["BoltzTraP2 interpolated the bands from 6998 irreducible k-points. The sums over the Fermi surface are at 300 K, without spin–orbit coupling. The plasma frequency is Drude's, unscreened. All electrons are taken to have one mean free path λ, which isn't calculated. Correlations that make electrons heavier are left out.", "These are the figures of the magnetic order that is given, and can change much with that order."], "caution": "The crystal's structure or ground state is in some doubt; see the notes after the results.", "values": {"plasma_frequency_eV": 2.91, "rms_fermi_velocity_1e5_m_per_s": 2.3, "resistivity_times_mean_free_path_1e-16_ohm_m2": 15.5, "lowest_plasma_frequency_eV": 2.14, "highest_plasma_frequency_eV": 3.41, "resistivity_times_mean_free_path_along_best_axis_1e-16_ohm_m2": 11.3, "resistivity_times_mean_free_path_along_worst_axis_1e-16_ohm_m2": 28.5}, "structure": {"cell": {"a": 9.579, "b": 2.997, "c": 6, "beta": 109.24}, "sites": [["V", "2a", 0, 0, 0], ["V", "2c", 0, 0, 0.5], ["V", "4i", 0.3346, 0, 0.174], ["Rh", "4i", 0.3439, 0, 0.6902]], "relaxed_in": "r²SCAN", "starting_structure": "a calculated one from the Alexandria database"}, "ground_state": {"method": "r²SCAN", "program": "dft", "energy_above_hull_meV_per_atom": 87, "magnetic_order": "antiferromagnetic"}, "notes_on_the_results": {"notes": ["The plasma frequency is 3.41 eV along b, 3.03 at 21° from the normal to the ab plane and 2.14 at 5° from [10−1], with a root mean square of 2.91. On their own k-mesh, these sums have 0.83 states per eV and atom at the Fermi level.", "The resistivity times λ is 11.3 × 10⁻¹⁶ Ω m² along b, 14.3 at 23° from the normal to the ab plane and 28.5 at 3° from [10−1], with a harmonic mean of 15.5.", "The remaining notes are on the crystal's structure and ground state.", "DFT often gives a metal weak moments that the real one lacks, so this one's may not be real."]}, "run_times": {"this_property": ["r²SCAN single point with band energies, 29 runs (12 atoms, 576 k-points, spin-polarised): from 27 s (bands at 436 k-points) to 2.3 min (bands at 467 k-points) on 16 vCPUs, summing to 32 min.", "BoltzTraP2, band interpolation and Boltzmann transport, 4 runs (12 atoms, 22 bands): from 6 s (131 irreducible k-points) to 35 s (2,616 irreducible k-points) on 4 vCPUs (AMD EPYC), summing to 56 s.", "BoltzTraP2, band interpolation and Boltzmann transport (12 atoms, 22 bands, 6,998 irreducible k-points): 2.4 min on 32 vCPUs (Intel Xeon).", "Together these used 9.8 vCPU-hours."]}}